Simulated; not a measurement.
{"material": "amorphous SiO₂/largely crystalline HfO₂ with an oxide layer of 75% Lu and 25% Sn", "family": "dipole layers between amorphous silica and largely crystalline hafnia", "design": {"dopant": "Sn", "codopant": "Lu", "share": 75}, "added_cations_1e14_per_cm2": {"Lu": 5.44, "Sn": 1.81}, "method": "Learned potentials made this structure. NEP89 quenched the two films, and PET-MAD relaxed them, and then, with every mass set to 25 u, melted the middle of the stack at 5000 K, held it at 3200 K for 4.5 ps, cooled it to 1400 K in 9 ps and then to 100 K, and relaxed it. r²SCAN at 500 eV (PAW, Γ point, dipole correction) then relaxed it for up to 12 steps, towards 0.12 eV/Å. Atoms tagged 0 stayed where the potentials put them, and those tagged 2 moved as one body. The undoped stacks' and crystalline oxides' values were calculated beforehand in the DFT code, with the same PAW files. A threshold shift is the vacuum step of a blank, which is the same stack with a layer of HfO₂, less this stack's.", "check_against_measurements": "This method missed its check: for six elements, differences between mean shifts were 0.32 V off, where 0.25 was allowed and predicting no change gives 0.44. That supports a large change's direction, and not its size. The other quantities are unchecked. No measured shift was compared for Lu. No measured shift was compared for Sn.", "limits": "There is no silicon channel, gate metal or fixed charge, and the layer was put at the interface by hand. The potentials have no explicit long-range electrostatics. PET-MAD's energies favour large dipoles more than r²SCAN's do, so it probably exaggerates differences between layers. The slab's free faces can set its gap. The melt's height is fixed by an assumed volume for each oxide, which the added thickness mostly repeats.", "note": "This is one small glass. Its step scatters from glass to glass by 0.6 to 1.2 V, depending on the layer, so only the mean of many is a prediction. A state's shares are as the DFT code divides it among the atoms, and another division would give other shares.", "zero_of_the_shifts": "The blank only adds HfO₂ to HfO₂, which should shift nothing, yet its vacuum step lies 0.26 ± 0.05 V from that of the stack with no layer, for an unknown cause. So the zero of these shifts is unsure by about that much, and those from the blank were mostly more negative than the measured ones.", "threshold_shift_of_all_cells_V": {"mean": -0.332, "standard_error": 0.072, "cells": 120, "mean_from_the_stack_with_no_layer": -0.061}, "r2SCAN": {"vacuum_step_hafnia_less_silica_eV": -1.063, "slab_gap_eV": 3.233, "highest_filled_state_shares": {"O": 0.93, "Si": 0.01, "Hf": 0.02, "Lu": 0.05, "Sn": 0.0}, "lowest_empty_state_shares": {"O": 0.57, "Si": 0.03, "Hf": 0.04, "Lu": 0.06, "Sn": 0.31}, "threshold_shift_V": 0.095, "largest_force_left_eV_per_angstrom": 0.105, "dopants": {"Lu": {"effective_coordination_number": 4.95, "oxygen_bond_angstrom": 2.192, "share_of_its_oxygens_on_Si": 0.46, "share_of_its_oxygens_on_Hf": 0.65}, "Sn": {"effective_coordination_number": 4.7, "oxygen_bond_angstrom": 2.038, "share_of_its_oxygens_on_Si": 0.44, "share_of_its_oxygens_on_Hf": 0.22}}, "Si_O_Si_bridges": 40, "oxygens_on_one_Si": 16, "O_O_bonds": 0}, "structure_from_the_learned_potentials": {"cell_angstrom": [10.5, 10.5, 29.0], "elements": "O O O Si O O Si O O Si Si Si O O Si Si O Si O Si O Si Si Si O O Si O Si O O O Si Si O O Si O O Si O O Si O O O O O O O O O O Si O Si Si O O Si O O O O O O O O Si O O O O Hf Hf O O O O O O O O Hf Hf O O Hf O O O Hf O O O O Hf Hf O O O O Hf O Hf O O O Hf O Hf Hf O O O O O Hf Hf Hf O O O Hf Hf O O Hf O Hf O O O Hf O Hf O O O O Hf O Hf O O O Lu Lu O O Lu O O Lu Lu O O Sn O Sn O Lu O O O", "tags": "011011110011110001000010000011011101011110111101000011001110011110001010212112212221211212111111112222111222212212111221122122111222221121122211111111111111111111111", "positions_angstrom": [[9.99, 1.163, 5.302], [6.763, 1.034, 11.092], [4.488, 8.112, 17.523], [6.334, 0.602, 7.091], [10.413, 8.536, 9.227], [9.745, 6.317, 15.89], [9.15, 2.999, 10.414], [1.185, 0.051, 10.434], [8.33, 4.993, 7.794], [7.31, 4.896, 9.058], [1.166, 2.828, 8.708], [4.601, 8.666, 9.872], [8.913, 10.234, 10.378], [0.212, 3.25, 9.986], [10.016, 8.405, 7.682], [2.273, 7.023, 6.912], [2.165, 5.665, 6.013], [6.957, 7.125, 11.04], [5.89, 4.426, 8.378], [10.462, 2.546, 6.091], [2.137, 4.033, 8.083], [7.879, 7.685, 5.868], [6.347, 3.727, 15.552], [8.198, 4.75, 6.177], [9.816, 9.944, 7.181], [5.176, 10.099, 6.539], [4.969, 8.501, 6.761], [7.59, 0.715, 6.073], [3.817, 2.22, 12.858], [6.869, 6.33, 9.637], [8.616, 7.689, 7.306], [9.352, 9.065, 16.244], [10.174, 7.246, 11.732], [10.384, 9.605, 10.445], [2.608, 6.528, 8.436], [8.132, 4.256, 10.306], [9.007, 10.452, 5.856], [1.271, 3.967, 12.659], [2.861, 5.239, 10.805], [7.694, 0.642, 9.824], [3.03, 1.47, 11.644], [3.49, 7.952, 6.317], [5.023, 8.48, 16.015], [5.206, 1.572, 13.24], [8.465, 1.989, 9.352], [7.779, 0.338, 18.219], [8.546, 9.016, 5.104], [8.592, 7.236, 11.308], [6.987, 0.029, 8.456], [0.841, 7.789, 6.961], [8.214, 6.169, 5.334], [1.482, 3.083, 5.73], [3.377, 7.77, 10.511], [2.571, 4.804, 12.34], [6.249, 7.796, 6.023], [5.566, 3.624, 6.979], [2.345, 6.582, 10.052], [6.285, 6.39, 12.287], [2.351, 1.779, 9.106], [2.477, 4.132, 6.498], [10.492, 2.224, 7.673], [3.943, 3.854, 12.612], [5.996, 8.477, 10.732], [3.899, 10.176, 9.898], [6.418, 2.436, 16.495], [5.664, 2.043, 7.291], [4.088, 3.887, 6.35], [4.992, 8.235, 8.35], [2.671, 0.69, 10.261], [6.736, 4.058, 5.93], [0.807, 6.638, 10.676], [9.41, 3.754, 5.747], [3.519, 0.297, 21.882], [9.037, 0.196, 19.735], [2.107, 5.553, 22.367], [4.643, 5.831, 19.013], [2.206, 9.022, 20.329], [8.728, 2.055, 23.846], [8.73, 9.051, 23.847], [8.0, 0.53, 14.174], [0.992, 0.304, 22.081], [6.243, 3.805, 22.082], [0.67, 9.054, 23.893], [6.513, 5.298, 18.527], [10.023, 0.303, 23.474], [0.157, 3.559, 18.144], [5.603, 7.158, 15.192], [2.108, 9.053, 22.367], [8.057, 3.787, 18.312], [8.728, 5.555, 23.849], [4.75, 4.203, 15.404], [9.387, 3.634, 19.826], [7.764, 2.017, 20.222], [1.401, 4.76, 15.594], [7.372, 5.673, 20.252], [2.207, 10.402, 18.152], [3.27, 7.376, 19.466], [6.616, 1.988, 18.446], [8.771, 7.298, 21.889], [3.478, 9.051, 23.84], [8.771, 0.299, 21.89], [0.669, 2.054, 23.894], [3.498, 0.009, 19.797], [4.668, 8.874, 19.945], [2.86, 3.5, 15.91], [6.244, 0.306, 22.081], [3.518, 3.801, 21.883], [0.99, 3.803, 22.079], [4.771, 7.303, 23.468], [2.895, 3.563, 17.91], [7.359, 9.055, 22.374], [2.106, 2.055, 22.366], [7.661, 9.06, 20.267], [5.917, 2.054, 23.895], [6.924, 3.575, 14.03], [5.534, 3.544, 19.191], [10.364, 1.769, 19.913], [4.771, 0.303, 23.467], [10.023, 3.803, 23.473], [1.309, 1.923, 18.324], [2.623, 2.05, 20.043], [0.993, 7.303, 22.08], [6.244, 7.305, 22.083], [3.619, 4.052, 19.713], [4.771, 3.803, 23.468], [5.918, 5.553, 23.896], [9.929, 5.582, 19.762], [0.943, 6.646, 14.875], [6.486, 9.158, 16.383], [7.358, 2.055, 22.373], [3.476, 2.052, 23.837], [3.478, 5.555, 23.838], [0.671, 5.552, 23.893], [10.023, 7.303, 23.472], [1.764, 7.458, 18.19], [8.874, 7.213, 19.821], [3.52, 7.299, 21.882], [7.566, 7.137, 18.131], [1.409, 8.467, 15.638], [8.768, 3.802, 21.89], [7.358, 5.554, 22.375], [5.918, 9.056, 23.894], [0.744, 8.993, 17.575], [10.349, 0.602, 17.492], [9.07, 2.489, 11.998], [9.968, 8.866, 19.196], [7.863, 7.527, 16.013], [5.006, 5.786, 13.728], [0.041, 8.822, 11.841], [0.443, 0.444, 14.3], [0.2, 2.397, 13.479], [2.81, 2.099, 14.151], [7.108, 5.006, 16.315], [9.487, 4.288, 16.563], [6.23, 9.195, 18.553], [2.434, 5.565, 20.257], [5.136, 0.691, 18.761], [7.152, 1.784, 12.94], [9.588, 2.616, 15.292], [9.38, 0.494, 15.623], [4.069, 9.413, 15.147], [2.357, 0.06, 15.164], [2.827, 6.01, 13.455], [10.428, 6.635, 13.201], [1.972, 1.797, 16.389]]}, "structure_after_r2SCAN": {"cell_angstrom": [10.5, 10.5, 29.0], "elements": "O O O Si O O Si O O Si Si Si O O Si Si O Si O Si O Si Si Si O O Si O Si O O O Si Si O O Si O O Si O O Si O O O O O O O O O O Si O Si Si O O Si O O O O O O O O Si O O O O Hf Hf O O O O O O O O Hf Hf O O Hf O O O Hf O O O O Hf Hf O O O O Hf O Hf O O O Hf O Hf Hf O O O O O Hf Hf Hf O O O Hf Hf O O Hf O Hf O O O Hf O Hf O O O O Hf O Hf O O O Lu Lu O O Lu O O Lu Lu O O Sn O Sn O Lu O O O", "tags": "011011110011110001000010000011011101011110111101000011001110011110001010212112212221211212111111112222111222212212111221122122111222221121122211111111111111111111111", "positions_angstrom": [[9.99, 1.163, 5.302], [6.736, 1.015, 10.993], [4.547, 7.694, 17.221], [6.334, 0.602, 7.091], [10.39, 8.497, 9.226], [9.848, 5.98, 15.751], [9.164, 2.97, 10.391], [1.141, 0.033, 10.406], [8.33, 4.993, 7.794], [7.31, 4.896, 9.058], [1.167, 2.821, 8.688], [4.606, 8.611, 9.873], [8.903, 10.197, 10.396], [0.221, 3.256, 9.956], [10.016, 8.405, 7.682], [2.273, 7.023, 6.912], [2.165, 5.665, 6.013], [6.984, 7.107, 10.982], [5.89, 4.426, 8.378], [10.462, 2.546, 6.091], [2.137, 4.033, 8.083], [7.879, 7.685, 5.868], [6.375, 3.39, 15.353], [8.198, 4.75, 6.177], [9.816, 9.944, 7.181], [5.176, 10.099, 6.539], [4.969, 8.501, 6.761], [7.59, 0.715, 6.073], [3.882, 1.998, 12.73], [6.917, 6.367, 9.553], [8.616, 7.689, 7.306], [9.434, 8.674, 15.95], [10.199, 7.165, 11.672], [10.367, 9.554, 10.447], [2.608, 6.528, 8.436], [8.121, 4.218, 10.295], [9.007, 10.452, 5.856], [1.296, 3.752, 12.495], [2.898, 5.14, 10.733], [7.724, 0.625, 9.784], [3.077, 1.344, 11.5], [3.49, 7.952, 6.317], [5.111, 8.097, 15.737], [5.234, 1.319, 13.177], [8.507, 1.958, 9.31], [7.878, -0.115, 17.898], [8.546, 9.016, 5.104], [8.612, 7.216, 11.276], [6.987, 0.029, 8.456], [0.841, 7.789, 6.961], [8.214, 6.169, 5.334], [1.482, 3.083, 5.73], [3.423, 7.683, 10.539], [2.604, 4.579, 12.223], [6.249, 7.796, 6.023], [5.566, 3.624, 6.979], [2.382, 6.518, 10.045], [6.331, 6.25, 12.149], [2.323, 1.714, 9.008], [2.477, 4.132, 6.498], [10.492, 2.224, 7.673], [3.992, 3.626, 12.445], [6.005, 8.451, 10.731], [3.843, 10.078, 9.791], [6.502, 2.03, 16.181], [5.664, 2.043, 7.291], [4.088, 3.887, 6.35], [4.992, 8.235, 8.35], [2.642, 0.606, 10.141], [6.736, 4.058, 5.93], [0.84, 6.582, 10.619], [9.41, 3.754, 5.747], [3.634, -0.207, 21.576], [9.136, -0.27, 19.422], [2.222, 5.05, 22.06], [4.748, 5.369, 18.716], [2.29, 8.533, 19.995], [8.842, 1.551, 23.54], [8.844, 8.547, 23.541], [8.058, 0.218, 13.945], [1.106, -0.2, 21.775], [6.358, 3.302, 21.776], [0.784, 8.551, 23.587], [6.613, 4.848, 18.245], [10.138, -0.2, 23.167], [0.262, 3.09, 17.91], [5.711, 6.763, 14.962], [2.222, 8.55, 22.061], [8.152, 3.309, 18.021], [8.843, 5.052, 23.542], [4.779, 3.848, 15.266], [9.468, 3.156, 19.542], [7.85, 1.524, 19.915], [1.362, 4.329, 15.39], [7.486, 5.182, 19.962], [2.322, 9.945, 17.816], [3.353, 6.891, 19.132], [6.713, 1.524, 18.13], [8.886, 6.794, 21.583], [3.592, 8.548, 23.534], [8.886, -0.205, 21.584], [0.784, 1.551, 23.588], [3.607, -0.479, 19.492], [4.761, 8.389, 19.652], [2.877, 3.146, 15.716], [6.358, -0.198, 21.775], [3.633, 3.297, 21.577], [1.105, 3.3, 21.772], [4.886, 6.8, 23.162], [2.957, 3.13, 17.695], [7.474, 8.551, 22.068], [2.22, 1.551, 22.06], [7.766, 8.59, 19.967], [6.032, 1.55, 23.589], [6.889, 3.386, 13.797], [5.644, 3.082, 18.886], [10.458, 1.297, 19.674], [4.885, -0.201, 23.161], [10.138, 3.299, 23.166], [1.406, 1.466, 18.096], [2.736, 1.552, 19.774], [1.107, 6.799, 21.774], [6.359, 6.802, 21.777], [3.752, 3.584, 19.444], [4.886, 3.3, 23.161], [6.032, 5.05, 23.589], [10.016, 5.11, 19.432], [1.034, 6.292, 14.704], [6.57, 8.77, 16.117], [7.472, 1.551, 22.067], [3.591, 1.548, 23.531], [3.593, 5.051, 23.532], [0.786, 5.049, 23.587], [10.138, 6.799, 23.166], [1.843, 6.959, 17.84], [8.975, 6.742, 19.516], [3.635, 6.796, 21.576], [7.652, 6.705, 17.855], [1.52, 8.115, 15.382], [8.883, 3.298, 21.584], [7.473, 5.051, 22.069], [6.032, 8.552, 23.588], [0.843, 8.554, 17.318], [10.426, 0.154, 17.279], [9.113, 2.37, 11.932], [10.067, 8.394, 18.919], [7.945, 7.129, 15.722], [5.121, 5.398, 13.518], [0.071, 8.738, 11.816], [0.525, 0.106, 14.114], [0.332, 2.094, 13.34], [2.816, 1.846, 13.961], [7.181, 4.626, 16.101], [9.628, 3.92, 16.358], [6.334, 8.732, 18.277], [2.547, 5.093, 19.954], [5.236, 0.23, 18.474], [7.193, 1.57, 12.848], [9.622, 2.24, 15.1], [9.437, 0.11, 15.4], [4.179, 9.039, 14.852], [2.448, -0.328, 14.976], [2.869, 5.721, 13.398], [10.445, 6.454, 13.09], [2.02, 1.423, 16.157]]}, "run_times": ["melt and quench of 2 cells with the learned potential PET-MAD, 64 runs (165 atoms): 3,863 to 7,156 s each on 4 vCPUs (AMD EPYC).", "r²SCAN relaxation, 128 runs (165 atoms): 141 to 1,082 s each on 16 vCPUs (AMD EPYC, Intel Xeon).", "HSE06 single point, 4 runs (165 atoms): 471 to 678 s each on 16 vCPUs (AMD EPYC)."]}